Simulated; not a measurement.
{"material": "Ta(110) on Zr-ended CaZrO₃(010) (orthorhombic perovskite structure)", "family": "metal films on oxides and halides", "design": {"metal": "Ta(110)", "substrate": "CaZrO3(010):Zr"}, "interface": "Ta(110) on Zr-ended CaZrO₃(010) (orthorhombic perovskite structure)", "metal_structure": "bcc", "model": "A clean film on a clean face, at 0 K. It is strained to a common cell with at least six of its atoms to a layer, and never to a smaller one or a multiple of that, even where the two lattices match, so it usually meets the face at many different sites. The work of adhesion is the work to part them, or twice the metal's surface energy if that is less. The contact angle follows from it by the Young–Dupré equation.", "method": "r²SCAN+rVV10 with PAW at 450 eV, in the DFT code. The learned potential PET-MAD searched for the face's reconstruction and the film's placing, and DFT relaxed the lowest that it found, with the ceramic's lower half held and the film's outer layers rigid. There is no dipole correction. Each material's crystal and surface energy, and an insulator's band edges, were calculated once beforehand, and aren't among this design's timed runs.", "check_against_measurements": {"summary": "The work of adhesion was compared with published wetting, mostly read at second hand (Harding 1970, Ogino 1973, Li 1992, Gladkikh 2015, and others). Nearly all is of liquid drops, whose works were divided by 0.78, the median ratio of the liquids' measured tensions to the calculated surface energies. On 46 pairs, changes were 0.73 J/m² off, against 0.84 for predicting none, but changes of substrate alone were no better than predicting none, and Fe, Co and Ni on silica came out about 1 J/m² too low. So the least change is supported only for a change of metal. A single contact angle, fitted to all pairs, does better, at 0.60. Pairs that reacted in the laboratory were left out, though some are allowed here, such as Ti on MgO. The angle was not scored, and the height and the barrier are unchecked. Three pairs that were found later, on Y₂O₃ and BaTiO₃, were missed by 0.4 to 0.6 J/m², and leave those figures nearly as they are. Only 16 of the listed crystals were compared, so the rest are unchecked, as are films of Sb, Bi and compounds.", "properties": {"work of adhesion": {"bar": "missed, with an error in a change of 0.73 J/m² where at most 0.45 was allowed, and 73% of signs right where 80% were needed", "least_change_taken_as_resolved": "0.8 J/m²"}}, "failed": {"a work of adhesion's change between two substrates": "an error in a change of 0.68 J/m², against a bar of 0.45 and 0.60 for predicting no change"}}, "warnings": ["This face's ending names its highest atoms, or an ionic crystal's highest cation, which needn't make up its whole outer plane."], "work_of_adhesion_J_per_m2": 2.21, "work_to_part_J_per_m2": 2.21, "work_to_part_before_sides_relax_J_per_m2": 3.5, "work_to_part_by_PET_MAD_J_per_m2": 1.94, "given_back_as_sides_relax_J_per_m2": {"film": 0.41, "ceramic": 0.88}, "contact_angle_degrees": 103, "metal_surface_energy_J_per_m2": 2.86, "ceramic_surface_energy_mean_of_both_faces_J_per_m2": 1.48, "first_layer_above_highest_ceramic_atom_angstrom": 2.08, "first_layer_to_nearest_ceramic_atom": {"Ta–Ca": {"least_angstrom": 4.72, "mean_angstrom": 4.98, "film_atoms": 8, "film_atoms_near_the_least": 5, "near_means_within_angstrom": 0.35}, "Ta–O": {"least_angstrom": 2.01, "mean_angstrom": 2.66, "film_atoms": 8, "film_atoms_near_the_least": 5, "near_means_within_angstrom": 0.35}, "Ta–Zr": {"least_angstrom": 3.06, "mean_angstrom": 3.16, "film_atoms": 8, "film_atoms_near_the_least": 8, "near_means_within_angstrom": 0.35}}, "in_the_top_angstrom_of_a_cell_of_the_bare_face": "4 O and 2 Zr", "area_angstrom2": 64.1, "film_principal_strains": [0.0686, -0.0242], "angle_as_laid_between_film_shortest_in_plane_bond_and_face_shortest_repeat_degrees": 14.5, "k_mesh": [5, 3, 1], "electron_barrier_with_HSE06_edges_eV": 1.46, "ceramic_HSE06_gap_on_its_mesh_eV": 5.66, "barrier_range_over_the_middle_atoms_eV": 0.21, "barrier_definition": "The bulk's HSE06 conduction edge, lined up on the electrostatic potential at the slab's middle atoms, less the slab's r²SCAN+rVV10 Fermi level. The range is the span of those atoms' line-ups. That span is between single sites of a thin, relaxed slab, and isn't the mean's error. In 173 test designs the innermost atoms alone moved the mean by at most about 0.25 eV.", "bulk_HSE06_and_r2SCAN_edges_seconds_on_16_CPUs": 69, "crystals": ["CaZrO₃ is indexed in Pnma, with a = 5.755 Å, b = 7.991 Å, c = 5.565 Å, as DFT relaxed it. It started from the Crystallography Open Database's entry 1532747, which PET-MAD relaxed first."], "structure_relaxed_by_PET_MAD": {"cell_angstrom": [[0.0, 5.755, 0.0], [-11.13, 0.0, 0.0], [0.0, 0.0, 34.577]], "elements": ["Ca", "Ca", "Ca", "Ca", "O", "O", "O", "O", "O", "O", "O", "O", "Zr", "Zr", "Zr", "Zr", "O", "O", "O", "O", "Ca", "Ca", "Ca", "Ca", "O", "O", "O", "O", "O", "O", "O", "O", "Zr", "Zr", "Zr", "Zr", "O", "O", "O", "O", "Ca", "Ca", "Ca", "Ca", "O", "O", "O", "O", "O", "O", "O", "O", "Zr", "Zr", "Zr", "Zr", "O", "O", "O", "O", "Ca", "Ca", "Ca", "Ca", "O", "O", "O", "O", "O", "O", "O", "O", "Zr", "Zr", "Zr", "Zr", "O", "O", "O", "O", "Ta", "Ta", "Ta", "Ta", "Ta", "Ta", "Ta", "Ta", "Ta", "Ta", "Ta", "Ta", "Ta", "Ta", "Ta", "Ta", "Ta", "Ta", "Ta", "Ta", "Ta", "Ta", "Ta", "Ta", "Ta", "Ta", "Ta", "Ta", "Ta", "Ta", "Ta", "Ta"], "positions_angstrom": [[-2.648, 0.357, 5.663], [-8.213, 0.357, 5.663], [-5.7, 3.235, 5.663], [-0.135, 3.235, 5.663], [-2.242, 2.582, 5.5], [-7.806, 2.582, 5.5], [-0.542, 5.46, 5.5], [-6.106, 5.46, 5.5], [-3.823, 4.65, 7.01], [-9.388, 4.65, 7.01], [-4.525, 1.773, 7.01], [-10.09, 1.773, 7.01], [-2.801, 2.894, 7.43], [-8.366, 2.894, 7.43], [-5.546, 0.017, 7.43], [-11.111, 0.017, 7.43], [-1.744, 1.076, 7.862], [-7.308, 1.076, 7.862], [-1.04, 3.954, 7.862], [-6.604, 3.954, 7.862], [-2.714, 5.451, 9.476], [-8.279, 5.451, 9.476], [-0.068, 2.574, 9.476], [-5.633, 2.574, 9.476], [-3.382, 3.121, 9.471], [-8.947, 3.121, 9.471], [-4.966, 0.243, 9.471], [-10.53, 0.243, 9.471], [-1.097, 4.028, 11.0], [-6.661, 4.028, 11.0], [-1.686, 1.15, 11.0], [-7.251, 1.15, 11.0], [-5.561, 5.753, 11.458], [-11.126, 5.753, 11.458], [-2.786, 2.876, 11.458], [-8.351, 2.876, 11.458], [-4.469, 1.729, 11.929], [-10.034, 1.729, 11.929], [-3.878, 4.607, 11.929], [-9.443, 4.607, 11.929], [-2.834, 0.287, 13.454], [-8.417, 0.3, 13.454], [-5.486, 3.166, 13.43], [-11.082, 3.168, 13.463], [-2.208, 2.622, 13.48], [-7.751, 2.653, 13.502], [-0.578, 5.521, 13.484], [-6.172, 5.487, 13.493], [-3.876, 4.628, 15.038], [-9.4, 4.656, 15.068], [-4.523, 1.761, 15.08], [-10.064, 1.784, 15.097], [-2.783, 2.881, 15.477], [-8.348, 2.894, 15.484], [-5.579, -0.006, 15.471], [-0.007, -0.006, 15.485], [-1.706, 1.137, 15.91], [-7.265, 1.163, 15.903], [-1.07, 3.998, 15.856], [-6.69, 4.066, 16.051], [-2.767, 5.494, 17.454], [-8.303, 5.5, 17.439], [-0.05, 2.568, 17.413], [-5.597, 2.555, 17.396], [-3.415, 3.117, 17.474], [-8.902, 3.158, 17.561], [-4.997, 0.204, 17.517], [-10.517, 0.226, 17.497], [-1.253, 4.142, 18.689], [-6.925, 4.278, 19.8], [-1.564, 1.28, 18.862], [-7.095, 1.329, 18.761], [-5.579, 5.903, 19.548], [-11.264, 5.616, 19.467], [-2.676, 2.888, 19.454], [-8.362, 2.706, 19.54], [-4.421, 1.858, 19.94], [-9.792, 1.278, 19.988], [-3.909, 4.704, 19.91], [-9.839, 4.152, 20.028], [-12.576, 5.894, 22.327], [-12.58, 8.74, 22.369], [-15.354, 7.69, 21.989], [-18.158, 7.172, 22.342], [-21.02, 6.888, 22.009], [-15.174, 4.807, 21.947], [-18.029, 10.022, 21.929], [-20.981, 9.725, 22.044], [-11.182, 4.818, 24.465], [-11.185, 7.683, 24.476], [-13.955, 6.858, 24.456], [-16.73, 6.112, 24.396], [-19.509, 5.484, 24.358], [-13.957, 9.725, 24.474], [-16.736, 8.994, 24.379], [-19.509, 8.372, 24.399], [-12.565, 5.815, 26.747], [-12.565, 8.692, 26.747], [-15.347, 7.973, 26.747], [-18.13, 7.254, 26.747], [-20.912, 6.534, 26.747], [-15.347, 5.095, 26.747], [-18.13, 10.131, 26.747], [-20.912, 9.412, 26.747], [-11.174, 4.736, 29.077], [-11.174, 7.613, 29.077], [-13.956, 6.894, 29.077], [-16.738, 6.174, 29.077], [-19.521, 5.455, 29.077], [-13.956, 9.772, 29.077], [-16.738, 9.052, 29.077], [-19.521, 8.333, 29.077]]}, "structure_relaxed_by_DFT": {"cell_angstrom": [[0.0, 5.755, 0.0], [-11.13, 0.0, 0.0], [0.0, 0.0, 34.577]], "elements": ["Ca", "Ca", "Ca", "Ca", "O", "O", "O", "O", "O", "O", "O", "O", "Zr", "Zr", "Zr", "Zr", "O", "O", "O", "O", "Ca", "Ca", "Ca", "Ca", "O", "O", "O", "O", "O", "O", "O", "O", "Zr", "Zr", "Zr", "Zr", "O", "O", "O", "O", "Ca", "Ca", "Ca", "Ca", "O", "O", "O", "O", "O", "O", "O", "O", "Zr", "Zr", "Zr", "Zr", "O", "O", "O", "O", "Ca", "Ca", "Ca", "Ca", "O", "O", "O", "O", "O", "O", "O", "O", "Zr", "Zr", "Zr", "Zr", "O", "O", "O", "O", "Ta", "Ta", "Ta", "Ta", "Ta", "Ta", "Ta", "Ta", "Ta", "Ta", "Ta", "Ta", "Ta", "Ta", "Ta", "Ta", "Ta", "Ta", "Ta", "Ta", "Ta", "Ta", "Ta", "Ta", "Ta", "Ta", "Ta", "Ta", "Ta", "Ta", "Ta", "Ta"], "positions_angstrom": [[-2.648, 0.357, 5.663], [-8.213, 0.357, 5.663], [-5.7, 3.235, 5.663], [-0.135, 3.235, 5.663], [-2.242, 2.582, 5.5], [-7.806, 2.582, 5.5], [-0.542, 5.46, 5.5], [-6.106, 5.46, 5.5], [-3.823, 4.65, 7.01], [-9.388, 4.65, 7.01], [-4.525, 1.773, 7.01], [-10.09, 1.773, 7.01], [-2.801, 2.894, 7.43], [-8.366, 2.894, 7.43], [-5.546, 0.017, 7.43], [-11.111, 0.017, 7.43], [-1.744, 1.076, 7.862], [-7.308, 1.076, 7.862], [-1.04, 3.954, 7.862], [-6.604, 3.954, 7.862], [-2.714, 5.451, 9.476], [-8.279, 5.451, 9.476], [-0.068, 2.574, 9.476], [-5.633, 2.574, 9.476], [-3.382, 3.121, 9.471], [-8.947, 3.121, 9.471], [-4.966, 0.243, 9.471], [-10.53, 0.243, 9.471], [-1.097, 4.028, 11.0], [-6.661, 4.028, 11.0], [-1.686, 1.15, 11.0], [-7.251, 1.15, 11.0], [-5.561, 5.753, 11.458], [-11.126, 5.753, 11.458], [-2.786, 2.876, 11.458], [-8.351, 2.876, 11.458], [-4.469, 1.729, 11.929], [-10.034, 1.729, 11.929], [-3.878, 4.607, 11.929], [-9.443, 4.607, 11.929], [-2.826, 0.29, 13.469], [-8.436, 0.312, 13.448], [-5.468, 3.175, 13.429], [-11.087, 3.177, 13.472], [-2.217, 2.635, 13.464], [-7.736, 2.653, 13.486], [-0.572, 5.531, 13.466], [-6.189, 5.493, 13.476], [-3.894, 4.62, 15.011], [-9.408, 4.644, 15.024], [-4.53, 1.759, 15.061], [-10.054, 1.78, 15.067], [-2.797, 2.875, 15.471], [-8.339, 2.9, 15.459], [-5.592, -0.004, 15.446], [0.007, -0.007, 15.475], [-1.709, 1.126, 15.851], [-7.269, 1.161, 15.908], [-1.08, 4.001, 15.818], [-6.689, 4.063, 16.044], [-2.746, 5.465, 17.41], [-8.301, 5.51, 17.456], [-0.075, 2.567, 17.355], [-5.576, 2.564, 17.392], [-3.403, 3.108, 17.458], [-8.929, 3.17, 17.518], [-4.979, 0.204, 17.478], [-10.501, 0.232, 17.47], [-1.219, 4.127, 18.658], [-6.924, 4.284, 19.701], [-1.568, 1.265, 18.759], [-7.083, 1.337, 18.79], [-5.548, 5.881, 19.471], [-11.306, 5.653, 19.46], [-2.618, 2.885, 19.474], [-8.39, 2.737, 19.46], [-4.398, 1.823, 19.928], [-9.753, 1.275, 19.977], [-3.91, 4.662, 19.856], [-9.818, 4.195, 19.998], [-12.598, 5.853, 22.312], [-12.559, 8.725, 22.334], [-15.344, 7.689, 21.97], [-18.164, 7.171, 22.292], [-21.053, 6.892, 21.984], [-15.173, 4.773, 21.895], [-18.021, 10.02, 21.858], [-20.976, 9.739, 22.001], [-11.167, 4.818, 24.412], [-11.176, 7.685, 24.436], [-13.986, 6.835, 24.417], [-16.717, 6.085, 24.357], [-19.504, 5.48, 24.259], [-13.98, 9.702, 24.416], [-16.734, 8.983, 24.31], [-19.52, 8.388, 24.366], [-12.57, 5.805, 26.638], [-12.57, 8.682, 26.638], [-15.353, 7.963, 26.638], [-18.135, 7.244, 26.638], [-20.918, 6.524, 26.638], [-15.353, 5.085, 26.638], [-18.135, 10.121, 26.638], [-20.918, 9.402, 26.638], [-11.179, 4.726, 28.969], [-11.179, 7.603, 28.969], [-13.962, 6.884, 28.969], [-16.744, 6.164, 28.969], [-19.526, 5.445, 28.969], [-13.962, 9.762, 28.969], [-16.744, 9.042, 28.969], [-19.526, 8.323, 28.969]]}, "run_times": ["search of a film's placings with PET-MAD (112 atoms): 115 s on 16 vCPUs (AMD EPYC).", "r²SCAN+rVV10 relaxation of a slab, 5 runs (32 to 112 atoms): 60 to 986 s each on 16 vCPUs (AMD EPYC, Intel Xeon).", "r²SCAN+rVV10 levels of a slab (112 atoms): 89 s on 16 vCPUs (AMD EPYC)."]}